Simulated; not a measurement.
{"formula": "La2CrSbO7", "space_group": "Imma", "property": "band gap and magnetic moments under pressure", "method": {"name": "r²SCAN+U (U = 1 eV on Cr), from cells of slightly less and more volume with the shape and atoms relaxed, at 0 K", "program": "dft", "known_error": "In our tests of r²SCAN on nine mostly stiff crystals without moments, the gap's dE/d ln V was on average 1.0 eV from the measured one and its dE/dP 7 meV per GPa, though a soft crystal's error per GPa can be many times that, and those tests say nothing of a magnet's slopes."}, "notes": ["The slopes leave out spin–orbit coupling, which can change them.", "The remaining notes are on the crystal's structure and ground state.", "In our tests on oxides, the gap in r²SCAN with a U missed measured ones by 0.5 eV on average, and was about as often too wide as too narrow.", "r²SCAN+U can choose the wrong magnetic order, or give one to a crystal that really has none."], "caution": "The crystal's structure or ground state is in some doubt; see the notes after the results.", "values": {"gap_slope_with_pressure_meV_per_GPa": 17.0, "gap_slope_with_log_volume_eV": -2.99, "least_direct_gap_slope_with_log_volume_eV": -3.14, "log_moment_slope_with_log_volume": 0.2, "hydrostatic_bulk_modulus_GPa": 175}, "structure": {"cell": {"a": 7.464, "b": 7.478, "c": 10.488}, "sites": [["La", "4a", 0, 0, 0], ["La", "4c", 0.25, 0.25, 0.25], ["Cr", "4d", 0.25, 0.25, 0.75], ["Sb", "4b", 0, 0, 0.5], ["O", "4e", 0, 0.25, 0.1276], ["O", "4e", 0, 0.25, 0.4263], ["O", "4e", 0, 0.25, 0.8315], ["O", "16j", 0.1956, 0.0454, 0.6248]], "relaxed_in": "r²SCAN+U (U = 1 eV on Cr)", "starting_structure": "a guess, made by putting other elements into another crystal's structure, and relaxing or resizing it with learned potentials"}, "ground_state": {"method": "r²SCAN+U", "program": "dft", "energy_above_hull_meV_per_atom": 30, "band_gap_eV": 1.94, "band_gap_with_spin_orbit_eV": 1.95, "magnetic_order": "ferromagnetic", "kind_of_order_is_decided_in_this_method": false}, "notes_on_the_results": {"notes": ["With 2% less and more volume (steps of 0.02 in ln V), and the shape and atoms relaxed, in the same magnetic order, the pressure changes by +3.66 and −3.35 GPa, which is a bulk modulus of 175 GPa. Each 1% of volume changes a by 0.33%, b by 0.33% and c by 0.34%.", "The r²SCAN+U gap changes by +59 meV when squeezed and by −60 meV when stretched, so dE/d ln V is −2.99 eV and dE/dP is 17.0 meV per GPa.", "The least direct gap changes by +62 meV when squeezed and by −63 meV when stretched, so its dE/d ln V is −3.14 eV and its dE/dP is 17.9 meV per GPa.", "The integral of the spin density's size, which is 0.29 μB per atom, changes by −0.38% when squeezed and by +0.42% when stretched, so d ln m/d ln V is 0.20. The net moment doesn't change.", "The remaining notes are on the crystal's structure and ground state.", "The magnetic order is undecided, since the lowest states are too close to rank with confidence.", "The gap depends on the order: in r²SCAN+U and on the same k-points, another state, with opposed spins and no net moment, has a gap that is 0.15 eV wider."]}, "run_times": {"this_property": ["r²SCAN+U relaxation in a fixed cell, 6 runs (22 atoms, 5×5×5 k-mesh, spin-polarised): from 21 s (1 step) to 46 s (4 steps) on 16 vCPUs (AMD EPYC), summing to 3.2 min.", "r²SCAN+U single point with band energies, 3 runs (22 atoms, 5×5×5 k-mesh, bands at 19 k-points, spin-polarised): 13 to 21 s each on 16 vCPUs (AMD EPYC), summing to 50 s.", "Together these used 64 vCPU-minutes."]}}